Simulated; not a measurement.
{"formula": "Gd2FeSbO7", "space_group": "Imma", "property": "magnetic ordering temperature, exchange couplings and magnons", "method": {"name": "r²SCAN+U (U = 2.5 eV on Fe) fit to collinear orders' energies, with a classical Monte Carlo", "program": "The DFT code and UppASD 6.0.2", "known_error": "On oxides and fluorides with a U it was mostly too low, and came within a quarter of the measured ordering temperature for 7 of 9 in our first test but only 1 of 11 in a second, where it gave 0.1 to 2 times the measured one, and it was far too high for a ferromagnetic iodide."}, "notes": ["These values belong to the calculated collinear order, which may well not be the real one, and another order would have others.", "The couplings are from the energies of collinear orders, with the relaxed crystal held. 11 runs were made, in cells of up to 22 atoms. The k-meshes have 45 points.", "The Curie–Weiss temperature is much rougher than an ordering temperature, and can have the wrong sign where couplings compete.", "A coupling's neighbours are the number of such pairs that an atom of its first site has, on average.", "With a U the couplings and magnons may still be too strong. Classical spins order too low, which can hide that in the temperature.", "An element's sites are numbered as they come in the structure.", "The values leave out spin–orbit coupling.", "The remaining notes are on the crystal's structure and ground state.", "In our tests on oxides, the gap in r²SCAN with a U missed measured ones by 0.5 eV on average, and was about as often too wide as too narrow.", "r²SCAN+U can choose the wrong magnetic order, or give one to a crystal that really has none."], "caution": "Some of these results are doubtful; see the notes after them.", "structure": {"cell": {"a": 7.253, "b": 7.364, "c": 10.297}, "sites": [["Gd", "4a", 0, 0, 0], ["Gd", "4c", 0.25, 0.25, 0.25], ["Fe", "4d", 0.25, 0.25, 0.75], ["Sb", "4b", 0, 0, 0.5], ["O", "4e", 0, 0.25, 0.1265], ["O", "4e", 0, 0.25, 0.4234], ["O", "4e", 0, 0.25, 0.8356], ["O", "16j", 0.2016, 0.0374, 0.6253]], "relaxed_in": "r²SCAN+U (U = 2.5 eV on Fe)", "starting_structure": "a calculated one from the Materials Project"}, "values": {"neel_temperature_K": null, "mean_field_temperature_K": 238, "curie_weiss_temperature_K": -52, "model_keeps_the_order": true, "magnon_bandwidth_meV": 25, "fastest_magnon_speed_km_per_s": 1.6, "mean_spins_with_what_they_induce_μB": {"Gd1": 7.0, "Gd2": 7.0, "Fe": 5.0}, "chief_couplings": [{"pair": "Gd2–Gd2", "distance_Å": 3.63, "neighbours": 2, "spins": "opposed", "J_meV": -0.8}, {"pair": "Fe–Fe", "distance_Å": 3.63, "neighbours": 2, "spins": "opposed", "J_meV": -30.7}, {"pair": "Gd1–Gd2", "distance_Å": 3.65, "neighbours": 4, "spins": "half opposed", "J_meV": -0.7}, {"pair": "Gd1–Fe", "distance_Å": 3.65, "neighbours": 4, "spins": "half opposed", "J_meV": 0.8}, {"pair": "Gd1–Gd1", "distance_Å": 3.68, "neighbours": 2, "spins": "opposed", "J_meV": -0.7}, {"pair": "Gd2–Fe", "distance_Å": 3.68, "neighbours": 2, "spins": "parallel", "J_meV": 0.8}, {"pair": "Gd2–Fe", "distance_Å": 5.15, "neighbours": 2, "spins": "opposed", "J_meV": -0.09}]}, "ground_state": {"method": "r²SCAN+U", "program": "dft", "energy_above_hull_meV_per_atom": 0, "magnetic_order": "antiferromagnetic", "kind_of_order_is_decided_in_this_method": false}, "notes_on_the_results": {"notes": ["They are fitted to E = −Σ J e·e over pairs of unit vectors, so a positive J favours parallel spins. There are 7 couplings, out to 5.1 Å, which take in those of longer bonds. The fit misses the energies by 0.00 meV per spin, where those energies span 25 meV per spin.", "All of one atom's couplings add up to: Gd1 +1.47, Gd2 +3.26, Fe +63.2 meV. In such a sum each counts as positive where it favours this order. In the model, parallel spins lie 21 meV per spin above this order, with the structure held.", "In the model this order is stable against every small turn, so no spiral, canting or other order lies lower.", "In a classical Monte Carlo (UppASD) it orders at 23 K, against 238 K in mean field. Many other orders have almost the same energy, and the order in which the simulated sample began may only be frozen in, so the Monte Carlo's figure is an upper bound.", "The magnons are from linear spin-wave theory without anisotropy. The lowest branch's long waves travel at up to 0.14 km/s. Another branch, with little or no gap, reaches 1.6 km/s, by the same theory in our own scripts. The second is taken as the magnons' speed.", "With the same couplings, quantum spins that all had one S would have mean-field and Curie–Weiss temperatures (S + 1)/S times as large as these classical ones. But the model's moments differ in size, and if the real spins do too, no such factor holds.", "The remaining notes are on the crystal's structure and ground state.", "The magnetic order is undecided, since the lowest states are too close to rank with confidence."]}, "run_times": {"this_property": ["r²SCAN+U single point, 7 runs (22 atoms, 45 k-points, spin-polarised): 11 to 42 s each on 16 vCPUs (Intel Xeon), summing to 2.4 min.", "r²SCAN+U single point, 4 runs (22 atoms, 45 k-points, spin-polarised): 30 to 35 s each on 4 vCPUs (Intel Xeon), summing to 2.1 min.", "UppASD, classical Heisenberg Monte Carlo temperature scan with the model's ground state and spin waves (6 spins and 30 couplings per cell, supercells of some thousands of spins): 25 s on 16 vCPUs (AMD EPYC).", "Together these used 54 vCPU-minutes."]}}